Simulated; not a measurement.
{"formula": "C11H13ClN2O2", "space_group": "P2_1", "property": "point defect", "of": {"defect": "S on O's site", "site": ["O", "2a", 0.4092, 0.2148, 0.9313]}, "method": {"name": "DD-RSH-CAM supercell at one k-point, with the atoms held where r²SCAN+rVV10 left them after a search in PBEsol, and corrected for its size", "program": "VASP 6.6.1, with our DFT code for the band gap and the permittivities, and pydefect 0.10.1 for the correction"}, "notes": ["Charges from +2 to −2 were calculated, in a supercell of 116 atoms whose images lie 9.1 Å apart. There, at one mean-value k-point, away from Γ, VASP relaxed 16 defect structures with PBEsol, and then, with r²SCAN+rVV10, the best at each charge that the defect held. A relaxation stops, often at its first step in the second functional, once it is predicted to gain under 4 meV more in the first or 8 meV in the second, and that gain is counted. One that runs out of steps may have up to 50 meV left. The size correction (after Kumagai and Oba) uses a static permittivity of 3.5 to 4.1 by axis. Of two sites it is on the one that is lowest at a charge of 0, by 0.16 eV in PBEsol. Its other charges were started only there, and on another site its levels may differ.", "An electron that might trap itself beside it wasn't sought. Only the nearest neighbours are listed, so longer bonds may be left out.", "In our tests on nine oxides of Zn, Cd or main-group metals, DD-RSH-CAM's gap was always wider than the measured one, by 0.7 eV on average. So this gap may be too wide, and levels may lie nearer one edge or both than is given.", "The remaining notes are on the crystal's structure and ground state.", "In a crystal of molecules, the gap in r²SCAN+rVV10 was typically 35 to 45% narrower than by G₀W₀ in our tests."], "caution": "Some of these results are doubtful; see the notes after them.", "values": {"host_band_gap_eV": 5.83, "stable_charges": null, "transition_levels": [{"charges": "0/-1", "above_valence_band_eV": null, "below_conduction_band_eV": null}]}, "structure": {"cell": {"a": 7.394, "b": 5.247, "c": 14.329, "beta": 99.12}, "sites": [["C", "2a", 0.0016, 0, 0.3384], ["C", "2a", 0.0213, 0.7832, 0.3986], ["C", "2a", 0.1562, 0.1463, 0.3293], ["C", "2a", 0.188, 0.5172, 0.7023], ["C", "2a", 0.1899, 0.7095, 0.4492], ["C", "2a", 0.2738, 0.3148, 0.6666], ["C", "2a", 0.2721, 0.7167, 0.7703], ["C", "2a", 0.3089, 0.6305, 0.8737], ["C", "2a", 0.3237, 0.0728, 0.3791], ["C", "2a", 0.3408, 0.8577, 0.4383], ["C", "2a", 0.4406, 0.4081, 0.89], ["H", "2a", 0.0415, 0.7051, 0.8927], ["H", "2a", 0.079, 0.3917, 0.8775], ["H", "2a", 0.1545, 0.532, 0.9799], ["H", "2a", 0.1463, 0.312, 0.2837], ["H", "2a", 0.1787, 0.0233, 0.5677], ["H", "2a", 0.1825, 0.8834, 0.7663], ["H", "2a", 0.2031, 0.5415, 0.4938], ["H", "2a", 0.323, 0.8082, 0.1365], ["H", "2a", 0.3692, 0.7897, 0.917], ["H", "2a", 0.4035, 0.7816, 0.7535], ["H", "2a", 0.4163, 0.2605, 0.6793], ["H", "2a", 0.4451, 0.1823, 0.372], ["H", "2a", 0.4746, 0.8054, 0.4758], ["O", "2a", 0.4092, 0.2148, 0.9313], ["O", "2a", 0.4101, 0.9544, 0.1467], ["N", "2a", 0.1361, 0.5588, 0.9072], ["N", "2a", 0.1487, 0.1752, 0.6062], ["Cl", "2a", 0.111, 0.5607, 0.1247]], "relaxed_in": "r²SCAN+rVV10", "starting_structure": "a measured one from the Crystallography Open Database"}, "ground_state": {"method": "r²SCAN+rVV10", "program": "our DFT code", "energy_above_hull_meV_per_atom": 155, "magnetic_order": "none"}, "notes_on_the_results": {"notes": ["VASP then ran DD-RSH-CAM on three of the defect's structures and on the perfect cell, with the atoms held. Those are the states that were stable in r²SCAN or might become so, and the hybrid hasn't tested any other charge. The valence-band top is the perfect cell's highest level, moved by r²SCAN's step from its k-point to the true top, and the gap of 5.8 eV is DD-RSH-CAM's by our DFT code. DD-RSH-CAM's share of exact exchange falls from 100% at short range to 36% at long range, which is the inverse of the crystal's electronic permittivity, and is half way between at 0.4 Å.", "The study in r²SCAN has these doubts. At a charge of −1, but for the move of the conduction-band bottom to HSE06's, electrons are bound hardly more deeply than in the perfect crystal, if at all, and may lie on the host. So that charge isn't counted. Whether a charge more negative than 0 is stable isn't known, since that turns on an energy that this method can't give. The hybrid ran only on its structures, so a level beside a charge of −1 isn't settled here either.", "As the Fermi level rises through the gap, the defect's charge seems to go from 0 to −1. (0/−1) isn't settled, and came out 4.88 eV above the valence-band top and 0.95 eV below the conduction-band bottom. No positive state was found to be stable in the gap.", "Counting from the valence-band top, the study from r²SCAN+rVV10's energies, in HSE06's gap of 4.2 eV, has (0/−1) at 3.76 eV. That puts (0/−1) 0.41 eV below HSE06's conduction-band bottom. Not all of that study's levels are settled.", "At a charge of 0, it has 1 C at 1.63 Å, where O had 1 C at 1.21 Å, and lies 0.4 Å off the site. At a charge of −1, with one unpaired electron and 62% of the atoms' spin on one C, it has 1 C at 1.69 Å, where O had 1 C at 1.21 Å, and lies 0.4 Å off the site.", "At a charge of 0, DD-RSH-CAM leaves a force of 1.0 eV/Å, net of any in the perfect cell, on an atom, so that state might gain up to some tenths of an eV by relaxing."], "on_the_method": {"known_error": "This sort of defect wasn't checked systematically, but donors' levels deeper than 0.1 eV were 0.4 eV from measured ones on average, and anion vacancies' 0.2 eV."}}, "run_times": {"this_property": ["Our DFT code, r²SCAN DFPT permittivity and Born charges with their ground state (58 atoms, 18 k-points, further k-points of its own for the field's response): 98 s on 16 vCPUs (Intel Xeon).", "Our DFT code, RPA@r²SCAN dielectric matrix at one q-point with its ground state (58 atoms, 2 k-points, 2,290 empty bands, 100 eV screening cutoff): 6.2 min on 16 vCPUs (Intel Xeon).", "Our DFT code, DD-RSH-CAM single point (58 atoms, 12 k-points): 2.6 min on 16 vCPUs (Intel Xeon).", "Our DFT code, DD-RSH-CAM's screened stand-in single point with band energies (58 atoms, 12 k-points, bands at 3 k-points): 4.3 min on 16 vCPUs (Intel Xeon).", "Our DFT code, r²SCAN single point, 2 runs (58 atoms): 9 s (18 k-points) and 27 s (80 k-points) on 16 vCPUs (Intel Xeon).", "Our DFT code, r²SCAN single point with band energies, 4 runs (58 atoms): from 13 s (18 k-points, bands at 12 k-points) to 22 s (18 k-points, bands at 55 k-points) on 16 vCPUs, summing to 71 s.", "Our DFT code, HSE06 single point with band energies (58 atoms, 12 k-points, bands at 3 k-points): 3.3 min on 16 vCPUs (Intel Xeon).", "Our DFT code, r²SCAN DFPT Γ-point phonons, permittivity and Born charges with their ground state (58 atoms, 18 k-points, further k-points of its own for the field's response): 6.6 min on 16 vCPUs (Intel Xeon).", "pydefect, finite-size charge corrections, 16 runs: 2 to 3 s each on 4 vCPUs (AMD EPYC), summing to 37 s.", "Its runs, timed or not, include those on the perfect crystal, and the semilocal search for the defect's structures."]}}